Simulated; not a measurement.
{"formula": "TaNbVW", "space_group": "F-43m", "property": "plasma frequency and Fermi velocity", "method": {"name": "r²SCAN", "program": "The DFT code and BoltzTraP2 26.3.1", "known_error": "In our tests on 28 metals, its plasma frequencies missed the measured ones by 13% in the median and were mostly too high, most of all in the magnets Fe and FeSn, at 1.7 and 2.6 times the measured."}, "notes": ["BoltzTraP2 interpolated the bands from 396 irreducible k-points. The sums over the Fermi surface are at 300 K, without spin–orbit coupling, averaged over magnetic domains. The plasma frequency is Drude's, unscreened. All electrons are taken to have one mean free path λ, which isn't calculated. Correlations that make electrons heavier are left out.", "These are the figures of the magnetic order that is given, and can change much with that order.", "The remaining notes are on the crystal's structure and ground state.", "r²SCAN can give a metal moments that are too large, or that the real one lacks, and can choose the wrong order."], "caution": "The crystal's structure or ground state is in some doubt; see the notes after the results.", "structure": {"cell": {"a": 6.427}, "sites": [["Ta", "4a", 0, 0, 0], ["Nb", "4b", 0.5, 0.5, 0.5], ["V", "4c", 0.25, 0.25, 0.25], ["W", "4d", 0.75, 0.75, 0.75]], "relaxed_in": "r²SCAN", "starting_structure": "a calculated one from the Alexandria database"}, "values": {"plasma_frequency_eV": 4.94, "rms_fermi_velocity_1e5_m_per_s": 4.3, "resistivity_times_mean_free_path_1e-16_ohm_m2": 9.78}, "ground_state": {"method": "r²SCAN", "program": "dft", "energy_above_hull_meV_per_atom": 77, "magnetic_order": "antiferromagnetic"}, "notes_on_the_results": {"notes": ["On their own k-mesh, these sums have 0.84 states per eV and atom at the Fermi level.", "The remaining notes are on the crystal's structure and ground state.", "In its magnetic order, a distortion strains the crystal by up to 0.3%, which is averaged out in the structure that is given."]}, "run_times": {"this_property": ["r²SCAN single point with band energies, 5 runs (8 atoms, 864 k-points, spin-polarised): from 14 s (bands at 169 k-points) to 78 s (bands at 320 k-points) on 16 vCPUs, summing to 3.5 min.", "BoltzTraP2, band interpolation and Boltzmann transport, 3 runs (8 atoms, 14 bands): from 7 s (58 irreducible k-points) to 11 s (396 irreducible k-points) on 4 vCPUs (AMD EPYC), summing to 26 s.", "Together these used 57 vCPU-minutes."]}}